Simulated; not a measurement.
{"formula": "Ca5NpN5", "space_group": "C2/m", "property": "refractive index and optical absorption", "method": {"name": "r²SCAN by independent particles, moved to HSE06's gap, without excitons, local fields, phonons or spin–orbit coupling", "program": "dft", "known_error": "In our test on PbTe, whose gap spin–orbit coupling nearly closes, this method falsely made it a solar cell of 28% efficiency."}, "notes": ["In a magnet one shift for all transitions is crude, and those within an ion's own shell, which colour many such crystals, are missing. With Np, spin–orbit coupling could lower the edge by anything from almost nothing to about 1.2 eV, and no value from this spectrum is corrected for that. If p, d or f levels of Np form a band edge, spin–orbit coupling mixes them, which can brighten a weak or forbidden transition, though not one that parity forbids. r²SCAN misplaces the f levels of Np, so the transitions from or to them are unreliable.", "Spin–orbit coupling, which is left out, splits a partly filled f shell, and may change the gap and this spectrum markedly.", "The onsets share the error of HSE06's gap. We have no test on such magnets, and in our tests on four magnetic dioxides of actinides HSE06 missed the measured gap by 0.3 eV on average.", "The remaining notes are on the crystal's structure and ground state.", "A partly filled 5f shell has several states in r²SCAN, and a calculation can end in one that is up to 0.1 eV per atom above the lowest, with another gap and another ranking of the magnetic orders.", "The ground state's moments on neptunium are the spins alone, without the orbital moments that spin–orbit coupling brings. The real moments on neptunium, and their order, may be quite different, or they may vanish.", "r²SCAN puts the filled 5f levels of neptunium too high and the empty ones too low, so the real gap may be much wider than r²SCAN's.", "With spin–orbit coupling a gap in r²SCAN is usually too narrow, so it needn't be nearer the real one than the gap without.", "r²SCAN can choose the wrong magnetic order, or give one to a crystal that really has none."], "caution": "Some of these results are doubtful; see the notes after them.", "values": {"refractive_index_at_long_wavelengths": 2.63, "electronic_permittivity": 6.91, "refractive_index_at_589_nm": 2.67, "refractive_index_at_589_nm_by_polarisation": {"at 15° from b": 2.4, "at 7° from c": 2.76, "at 19° from a": 2.85}, "birefringence_at_long_wavelengths": 0.08, "birefringence_at_589_nm": 0.458, "abbe_number": null, "onset_of_direct_absorption_at_1_per_μm_eV": 1.82, "onset_above_band_gap_eV": 0.09, "onset_of_direct_absorption_at_10_per_μm_eV": 1.87, "direct_absorption_at_589_nm_per_μm": 6.8, "efficiency_of_an_ideal_solar_cell_0.5_μm_thick_by_direct_absorption_percent": 24.9}, "structure": {"cell": {"a": 11.051, "b": 4.901, "c": 6.895, "beta": 108.8}, "sites": [["Ca", "2a", 0, 0, 0], ["Ca", "4i", 0.319, 0, 0.1767], ["Ca", "4i", 0.3298, 0, 0.6542], ["Np", "2c", 0, 0, 0.5], ["N", "2d", 0, 0.5, 0.5], ["N", "4i", 0.1411, 0, 0.3495], ["N", "4i", 0.1505, 0, 0.8005]], "relaxed_in": "r²SCAN", "starting_structure": "a calculated one from the Alexandria database"}, "ground_state": {"method": "r²SCAN", "program": "dft", "energy_above_hull_meV_per_atom": 11, "magnetic_order": "antiferromagnetic"}, "notes_on_the_results": {"notes": ["Spin–orbit coupling takes much of r²SCAN's gap, so this spectrum, which lacks it, may be far from the real one.", "Every transition is moved up by 0.51 eV, which makes the least direct gap 1.82 eV, as in HSE06. The band gap in HSE06 is 1.73 eV, and without phonons nothing is absorbed between the two.", "The transition across r²SCAN's least direct gap is weak: its Kane energy 2|p|²/m is 0.14 eV, as a mean over polarisations. The first transition at that point whose mean Kane energy is 1 eV or more lies 1.78 eV higher. But absorption is strong just above that gap, so the transition across the least direct gap doesn't describe the edge.", "The polarisations' onsets lie close together: their spread, from where one reaches 1 per μm to where all do, is 0.04 eV.", "Up to 9 eV, the mean ε₂, smoothed by 0.1 eV, has peaks of 2.8 at 2.0 eV and 7.8 at 4.8 eV.", "Light of 589 nm lies above the direct gap, so the index there is the real part of a complex one, which we haven't tested and which can change fast with the wavelength. The mean index doesn't rise from 656 nm to 486, where it is 3.28 and 3.04, so it has no Abbe number.", "Sunlight (AM1.5G) offers 21.7 mA/cm² above the band gap of 1.73 eV, of which a film 500 nm thick on a mirror, with no reflection at its front, absorbs 18.9 by direct transitions. With only the radiative loss of a perfect absorber with that gap, a film's efficiency would be 24.9%."]}, "run_times": {"this_property": ["HSE06 single point with band energies, 2 runs (22 atoms, 24 k-points, bands at 8 k-points, spin-polarised): 14 to 21 min each on 16 vCPUs (Intel Xeon).", "PBEsol+U single point, 2 runs (22 atoms, 8 k-points, spin-polarised): 32 to 49 s each on 4 vCPUs (Intel Xeon).", "PBEsol+U search for the lowest filling of the orbitals (22 atoms, 8 k-points, spin-polarised, light settings): 37 s on 4 vCPUs (Intel Xeon).", "r²SCAN single point with independent-particle optics, 2 runs (22 atoms, 120 k-points, spin-polarised): 87 s (1 k-point for the optics, 104 empty bands) and 39 min (147 empty bands, k·p interpolation between the k-points) on 16 vCPUs.", "Together these used 20 vCPU-hours."]}}